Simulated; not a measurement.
{"material": "R-3m Bi(0001) on P4₂/mnm TaO₂(100)", "family": "joints between two conductors", "design": {"substrate": "TaO2", "film": "Bi", "fit": 1}, "method": "One abrupt interface between two stoichiometric slabs in vacuum, at 0 K, with the film strained to the substrate. Indices are on the axes of each space group's standard setting. Each crystal was relaxed beforehand in r²SCAN+rVV10 in VASP. The learned potential PET-MAD ranked its faces and endings, and with D3 chose the arrangement, and but for magnetic metals and some other magnets set the film's thinning and inner displacements and each slab's far face, which DFT holds as they are. r²SCAN+rVV10 in our DFT code (PAW, 480 eV, dipole correction) relaxed up to 6 Å on each side of the interface, and the same atoms of each slab alone, for up to three pairs of endings. The values are those of the pair with the highest work of separation less the cost of its two cuts, which is the potential's less what the bare slabs gain in DFT.", "check_against_measurements": {"summary": "The works were compared with published values for 30 pairs. The 6 pairs of solid elements, whose values rest on estimated surface energies, were 0.27 J/m² off (root mean square), but the 24 of a metal on a carbide, nitride or boride, mostly measured as liquid drops and then raised by 28% (the median by which the solid metals' calculated surface energies exceed their liquids' measured surface tensions), were 1.3 J/m² too high on average, and their differences hardly beat predicting none (1.15 against 1.26 J/m²). The work functions of 41 faces, nearly all of elements, were 0.31 eV off, and 0.11 eV too low on average. Works between other compounds, and the distance, are unchecked. About a fifth of the library was added after this comparison: most of its magnets, ordered alloys and semimetals, every crystal of over 24 atoms, and those with Pr, Nd or a noble gas.", "properties": {"work of separation": {"bar": "missed, with an error in a change of 1.18 J/m², against a bar of 0.45 and 1.44 for predicting no change", "least_change_taken_as_resolved": "1.45 J/m²"}, "contact potential": {"bar": "missed, with an error in a change of 0.41 eV, against a bar of 0.30 and 0.82 for predicting no change", "least_change_taken_as_resolved": "0.45 eV"}}}, "warnings": ["Nothing tests how far the two crystals would react in time, or whether this interface could be grown. Other faces, endings or oxygen contents can give very different values."], "caution": "Some of these results are doubtful; see the notes after them.", "substrate": {"formula": "TaO2", "space_group": "P4_2/mnm", "lattice_lengths_A": [4.948, 4.948, 2.853], "face": "(100)", "cells_in_the_ending": 1, "outer_planes_before_relaxing": "O, Ta at 1.1 Å, O at 2.1 Å, O at 2.5 Å", "on_the_relaxed_bare_face": "each element's outermost atom lies at a depth of 0.0 Å for O and 1.3 Å for Ta", "bare_work_function_eV": 4.56}, "film": {"formula": "Bi", "space_group": "R-3m", "lattice_lengths_A": [4.524, 4.524, 12.052], "face": "(0001)", "cells_in_the_ending": 1, "outer_planes_before_relaxing": "Bi, Bi at 1.6 Å", "note": "The lattice lengths are the unstrained crystal's, and the bare levels the strained film's.", "bare_work_function_eV": 3.84}, "fit": "6 cells of Bi(0001) on 7 of TaO₂(100), with [10-10] along [012], in 98.8 Å² and 141 atoms; the film is strained by −3.5% and −3.6% in the plane and +5.7% along its normal", "values": {"work_of_separation_J_per_m2": 0.29, "shortest_distance_across_A": 2.84, "contact_potential_eV": -0.72}, "standard_errors": {"contact_potential_eV": 0.07}, "definitions": {"work_of_separation_J_per_m2": "The energy to part the interface into two relaxed slabs, with the film still strained.", "shortest_distance_across_A": "The shortest distance between an atom of the substrate and one of the film.", "contact_potential_eV": "The film's work function less the substrate's, on the bare faces that join.", "standard_errors": "Rough allowances for tied endings, a field in a slab, charge in r²SCAN's bands or a semimetal's gap on the k-mesh. They aren't statistical, and leave out the method's own error."}, "search": ["the learned potential PET-MAD, with D3's dispersion, relaxed 32 placings, and has a work of separation of 0.25 J/m² for this one", "TaO₂ ends, before relaxing and in one cell of its face, in O, Ta at 1.1 Å, O at 2.1 Å, O at 2.5 Å", "Bi ends, before relaxing and in one cell of its face, in Bi, Bi at 1.6 Å"], "other_endings": [], "bonding": "shortest distance across 2.84 Å (Bi–O, the film's atom first); contacts within 1.17 times their covalent radii and 0.7 Å of both atoms' shortest: none", "structure": {"cell_A": [[-5.707, 4.948, 0.0], [-8.56, -9.896, 0.0], [0.0, 0.0, 38.4]], "symbols": "O Ta O O Ta O O Ta O O Ta O O Ta O O Ta O O Ta O O Ta O O Ta O O Ta O O Ta O O Ta O O Ta O O Ta O O Ta O O Ta O O Ta O O Ta O O Ta O O Ta O O Ta O O Ta O O Ta O O Ta O O Ta O O Ta O O Ta O O Ta O O Ta O O Ta O O Ta O O Ta O O Ta O O Ta O O Ta O Bi Bi Bi Bi Bi Bi Bi Bi Bi Bi Bi Bi Bi Bi Bi Bi Bi Bi Bi Bi Bi Bi Bi Bi Bi Bi Bi Bi Bi Bi Bi Bi Bi Bi Bi Bi", "substrate_atoms": 105, "positions_from_the_learned_potential_A": [[-9.98, -4.56, 6.58], [-11.41, -5.0, 7.82], [-9.98, -1.33, 8.51], [-11.42, -3.67, 9.17], [-9.99, -2.49, 10.2], [-5.71, -6.28, 11.17], [-9.99, -3.85, 11.62], [-11.41, -4.95, 12.66], [-9.98, -1.11, 13.67], [-11.39, -3.53, 14.21], [-9.84, -2.45, 15.09], [-5.71, -6.31, 15.99], [-10.03, -3.58, 16.76], [-11.42, -4.88, 17.46], [-10.05, -0.6, 18.57], [-7.13, -4.56, 6.58], [-8.56, -5.0, 7.82], [-7.13, -1.33, 8.51], [-8.56, -3.67, 9.17], [-7.13, -2.49, 10.2], [-8.56, -1.33, 11.17], [-7.14, -3.85, 11.62], [-8.56, -4.95, 12.66], [-7.15, -1.11, 13.69], [-8.53, -3.63, 14.15], [-7.14, -2.42, 15.18], [-8.59, -1.25, 16.2], [-7.12, -3.66, 16.82], [-8.67, -4.85, 17.54], [-7.13, -0.13, 18.93], [-7.13, 0.39, 6.58], [-8.56, -0.05, 7.82], [-1.42, -1.33, 8.51], [-8.56, 1.28, 9.17], [-7.13, 2.45, 10.2], [-2.86, -1.33, 11.17], [-7.14, 1.1, 11.62], [-8.56, 0.0, 12.66], [-1.43, -1.13, 13.67], [-8.57, 1.4, 14.23], [-6.98, 2.5, 15.11], [-2.89, -1.4, 16.01], [-7.18, 1.46, 16.82], [-8.47, 0.12, 17.56], [-1.44, -0.66, 18.52], [-4.28, -4.56, 6.58], [-5.7, -5.0, 7.82], [-4.28, -1.33, 8.51], [-5.71, -3.67, 9.17], [-4.28, -2.49, 10.2], [-5.71, -1.33, 11.17], [-4.28, -3.85, 11.62], [-5.71, -4.95, 12.66], [-4.28, -1.15, 13.66], [-5.77, -3.64, 14.15], [-4.43, -2.48, 15.1], [-5.67, -1.24, 16.17], [-4.33, -3.7, 16.76], [-5.7, -5.04, 17.39], [-4.26, -0.6, 18.57], [-4.28, 0.39, 6.58], [-5.7, -0.05, 7.82], [-4.28, 3.62, 8.51], [-5.71, 1.28, 9.17], [-4.28, 2.45, 10.2], [-5.71, 3.62, 11.17], [-4.28, 1.1, 11.62], [-5.71, -0.0, 12.66], [-12.82, -6.06, 13.69], [-5.68, 1.3, 14.13], [-4.34, 2.49, 15.14], [-5.68, 3.72, 16.18], [-4.21, 1.26, 16.78], [-5.8, 0.13, 17.52], [-12.8, -5.19, 18.88], [-1.42, 0.39, 6.58], [-2.85, -0.05, 7.82], [-9.98, -6.28, 8.51], [-2.86, 1.28, 9.17], [-9.99, -7.44, 10.2], [-11.42, -6.28, 11.17], [-1.43, 1.1, 11.62], [-2.85, -0.0, 12.66], [-10.0, -6.07, 13.7], [-2.85, 1.35, 14.19], [-9.92, -7.41, 15.15], [-11.41, -6.27, 16.17], [-1.46, 1.24, 16.81], [-2.87, -0.13, 17.4], [-10.02, -5.21, 18.85], [-12.84, -4.56, 6.58], [-5.7, 4.9, 7.82], [-7.13, -6.28, 8.51], [-8.56, -8.61, 9.17], [-7.13, -7.44, 10.2], [-8.56, -6.28, 11.17], [-12.84, -3.85, 11.62], [0.0, 0.0, 12.66], [-7.13, -6.08, 13.65], [-8.6, -8.61, 14.14], [-7.29, -7.39, 15.1], [-8.58, -6.18, 16.18], [-12.81, -3.56, 16.77], [-14.15, -4.86, 17.55], [-7.13, -5.51, 18.56], [-5.96, -3.87, 31.82], [-8.34, -4.7, 30.13], [-6.43, -6.35, 27.48], [-5.96, -3.88, 25.8], [-12.61, -3.84, 23.27], [-6.44, -6.43, 21.44], [-8.81, -7.17, 31.82], [-2.63, 1.9, 30.13], [-0.73, 0.24, 27.48], [-8.81, -7.18, 25.81], [-6.95, 2.71, 23.01], [-0.71, 0.35, 21.56], [-10.24, -3.04, 31.82], [-12.62, -3.87, 30.13], [-10.71, -5.53, 27.48], [-10.23, -3.05, 25.81], [-2.69, 1.88, 23.25], [-10.76, -5.54, 21.6], [-3.1, -0.57, 31.82], [-5.48, -1.4, 30.13], [-3.58, -3.06, 27.48], [-3.11, -0.59, 25.8], [-9.68, -0.57, 22.9], [-3.52, -3.05, 21.2], [-4.53, 3.55, 31.82], [-6.91, 2.73, 30.13], [-5.01, 1.07, 27.48], [-4.53, 3.54, 25.81], [-5.48, -1.43, 22.83], [-4.96, 1.17, 21.38], [-7.38, 0.25, 31.82], [-9.76, -0.57, 30.13], [-7.86, -2.23, 27.48], [-7.38, 0.24, 25.8], [-8.28, -4.68, 23.08], [-7.87, -2.31, 21.22]], "relaxed_positions_A": [[-9.98, -4.56, 6.58], [-11.41, -5.0, 7.82], [-9.98, -1.33, 8.51], [-11.42, -3.67, 9.17], [-9.99, -2.49, 10.2], [-5.71, -6.28, 11.17], [-9.99, -3.85, 11.62], [-11.41, -4.95, 12.66], [-9.99, -1.1, 13.69], [-11.37, -3.56, 14.2], [-9.83, -2.46, 15.09], [-5.69, -6.29, 16.03], [-10.02, -3.59, 16.75], [-11.42, -4.97, 17.38], [-10.04, -0.68, 18.56], [-7.13, -4.56, 6.58], [-8.56, -5.0, 7.82], [-7.13, -1.33, 8.51], [-8.56, -3.67, 9.17], [-7.13, -2.49, 10.2], [-8.56, -1.33, 11.17], [-7.14, -3.85, 11.62], [-8.56, -4.95, 12.66], [-7.14, -1.11, 13.69], [-8.53, -3.65, 14.18], [-7.13, -2.43, 15.19], [-8.56, -1.26, 16.24], [-7.14, -3.69, 16.88], [-8.7, -4.86, 17.59], [-7.1, -0.06, 19.0], [-7.13, 0.39, 6.58], [-8.56, -0.05, 7.82], [-1.42, -1.33, 8.51], [-8.56, 1.28, 9.17], [-7.13, 2.45, 10.2], [-2.86, -1.33, 11.17], [-7.14, 1.1, 11.62], [-8.56, 0.0, 12.66], [-1.46, -1.11, 13.67], [-8.6, 1.39, 14.21], [-7.0, 2.52, 15.1], [-2.9, -1.37, 16.05], [-7.21, 1.42, 16.78], [-8.45, 0.11, 17.61], [-1.4, -0.74, 18.5], [-4.28, -4.56, 6.58], [-5.7, -5.0, 7.82], [-4.28, -1.33, 8.51], [-5.71, -3.67, 9.17], [-4.28, -2.49, 10.2], [-5.71, -1.33, 11.17], [-4.28, -3.85, 11.62], [-5.71, -4.95, 12.66], [-4.29, -1.14, 13.68], [-5.75, -3.66, 14.18], [-4.43, -2.49, 15.11], [-5.7, -1.27, 16.23], [-4.33, -3.73, 16.79], [-5.72, -5.07, 17.45], [-4.25, -0.63, 18.56], [-4.28, 0.39, 6.58], [-5.7, -0.05, 7.82], [-4.28, 3.62, 8.51], [-5.71, 1.28, 9.17], [-4.28, 2.45, 10.2], [-5.71, 3.62, 11.17], [-4.28, 1.1, 11.62], [-5.71, 0.0, 12.66], [-12.8, -6.09, 13.68], [-5.71, 1.28, 14.14], [-4.39, 2.47, 15.12], [-5.64, 3.7, 16.22], [-4.22, 1.22, 16.77], [-5.81, 0.12, 17.53], [-12.76, -5.28, 18.88], [-1.42, 0.39, 6.58], [-2.85, -0.05, 7.82], [-9.98, -6.28, 8.51], [-2.86, 1.28, 9.17], [-9.99, -7.44, 10.2], [-11.42, -6.28, 11.17], [-1.43, 1.1, 11.62], [-2.85, 0.0, 12.66], [-10.0, -6.08, 13.7], [-2.84, 1.33, 14.2], [-9.87, -7.44, 15.14], [-11.41, -6.37, 16.16], [-1.41, 1.22, 16.84], [-2.84, -0.13, 17.44], [-10.04, -5.3, 18.84], [-12.84, -4.56, 6.58], [-5.7, 4.9, 7.82], [-7.13, -6.28, 8.51], [-8.56, -8.61, 9.17], [-7.13, -7.44, 10.2], [-8.56, -6.28, 11.17], [-12.84, -3.85, 11.62], [0.0, 0.0, 12.66], [-7.12, -6.07, 13.66], [-8.56, -8.64, 14.16], [-7.25, -7.39, 15.1], [-8.6, -6.19, 16.22], [-12.79, -3.58, 16.78], [-14.1, -4.88, 17.61], [-7.16, -5.62, 18.54], [-6.0, -3.89, 31.67], [-8.38, -4.72, 29.99], [-6.47, -6.38, 27.33], [-5.99, -3.9, 25.65], [-12.63, -3.9, 23.26], [-6.48, -6.51, 21.4], [-8.85, -7.19, 31.67], [-2.67, 1.88, 29.99], [-0.77, 0.22, 27.33], [-8.85, -7.2, 25.66], [-7.0, 2.67, 22.82], [-0.7, 0.37, 21.47], [-10.28, -3.07, 31.67], [-12.66, -3.89, 29.99], [-10.75, -5.55, 27.33], [-10.26, -3.07, 25.66], [-2.74, 1.8, 23.2], [-10.8, -5.61, 21.56], [-3.15, -0.59, 31.67], [-5.52, -1.42, 29.99], [-3.62, -3.08, 27.33], [-3.15, -0.62, 25.66], [-9.66, -0.59, 22.74], [-3.55, -3.1, 20.96], [-4.57, 3.53, 31.67], [-6.95, 2.7, 29.99], [-5.05, 1.04, 27.33], [-4.58, 3.51, 25.66], [-5.51, -1.49, 22.61], [-4.95, 1.15, 21.22], [-7.43, 0.23, 31.67], [-9.8, -0.6, 29.99], [-7.9, -2.25, 27.33], [-7.42, 0.22, 25.65], [-8.31, -4.71, 23.02], [-7.94, -2.42, 21.05]], "largest_force_eV_per_A": 0.068}, "notes_on_the_results": {"warnings": ["Bi has few states at its Fermi level, which its faces, strain or doping can therefore move, and it's calculated without spin–orbit coupling. On this k-mesh its slab shows a gap of 0.15 eV, within which that level is unsure, and the standard errors allow half of it."]}, "run_times": ["structure search with the learned potential PET-MAD and D3 (141 atoms): 278 s on 16 vCPUs (AMD EPYC).", "r²SCAN+rVV10 relaxation of a slab in our DFT code, 3 runs (36 to 141 atoms): 30 to 399 s each on 16 vCPUs (AMD EPYC).", "r²SCAN+rVV10 single point of a slab in our DFT code (141 atoms): 258 s on 60 vCPUs (AMD EPYC).", "r²SCAN+rVV10 single point of a slab in our DFT code, 2 runs (36 to 105 atoms): 132 to 262 s each on 16 vCPUs (AMD EPYC)."]}